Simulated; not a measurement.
{"material": "amorphous SiO₂/largely crystalline HfO₂ with an oxide layer of 50% Dy and 50% Po", "family": "dipole layers between amorphous silica and largely crystalline hafnia", "design": {"dopant": "Dy", "codopant": "Po", "share": 50}, "added_cations_1e14_per_cm2": {"Dy": 3.63, "Po": 3.63}, "method": "Learned potentials made this structure. NEP89 quenched the two films, and PET-MAD relaxed them, and then, with every mass set to 25 u, melted the middle of the stack at 5000 K, held it at 3200 K for 4.5 ps, cooled it to 1400 K in 9 ps and then to 100 K, and relaxed it. r²SCAN in our DFT code at 500 eV (PAW, Γ point, dipole correction) then relaxed it for up to 12 steps, towards 0.12 eV/Å. Atoms tagged 0 stayed where the potentials put them, and those tagged 2 moved as one body. The undoped stacks' and crystalline oxides' values were calculated beforehand in our DFT code, with the same PAW files. A threshold shift is the vacuum step of a blank, which is the same stack with a layer of HfO₂, less this stack's. The learned potential is poor for open 4f shells, so it melted Y in place of Dy, and only the DFT relaxation tells the two apart. There Dy is trivalent, with its 4f electrons held in the core, so their levels are left out of the gap.", "check_against_measurements": "This method missed its check: for six elements, differences between mean shifts were 0.32 V off, where 0.25 was allowed and predicting no change gives 0.44. That supports a large change's direction, and not its size. The other quantities are unchecked. Measured with Dy alone, in other stacks: about −0.25 V from a 1 nm cap, of which an unknown share reached the interface (Van Elshocht et al., Journal of Vacuum Science and Technology B 27, 209, 2009). No measured shift was compared for Po.", "limits": "There is no silicon channel, gate metal or fixed charge, and the layer was put at the interface by hand. The potentials have no explicit long-range electrostatics. PET-MAD's energies favour large dipoles more than r²SCAN's do, so it probably exaggerates differences between layers. The slab's free faces can set its gap. The melt's height is fixed by an assumed volume for each oxide, which the added thickness mostly repeats.", "note": "This is one small glass. Its step scatters from glass to glass by 0.6 to 1.2 V, depending on the layer, so only the mean of many is a prediction. A state's shares are as our DFT code divides it among the atoms, and another division would give other shares.", "caution": "Some of these results are doubtful; see the notes after them.", "zero_of_the_shifts": "The blank only adds HfO₂ to HfO₂, which should shift nothing, yet its vacuum step lies 0.26 ± 0.05 V from that of the stack with no layer, for an unknown cause. So the zero of these shifts is unsure by about that much, and those from the blank were mostly more negative than the measured ones.", "threshold_shift_of_all_cells_V": {"mean": -0.681, "standard_error": 0.073, "cells": 126, "mean_from_the_stack_with_no_layer": -0.402}, "r2SCAN": {"vacuum_step_hafnia_less_silica_eV": -0.123, "slab_gap_eV": 3.2, "highest_filled_state_shares": {"O": 0.95, "Si": 0.0, "Hf": 0.04, "Dy": 0.0, "Po": 0.0}, "lowest_empty_state_shares": {"O": 0.48, "Si": 0.0, "Hf": 0.04, "Dy": 0.01, "Po": 0.46}, "threshold_shift_V": -1.668, "largest_force_left_eV_per_angstrom": 0.031, "dopants": {"Dy": {"effective_coordination_number": 5.88, "oxygen_bond_angstrom": 2.289, "share_of_its_oxygens_on_Si": 0.3, "share_of_its_oxygens_on_Hf": 0.55}, "Po": {"effective_coordination_number": 3.37, "oxygen_bond_angstrom": 2.059, "share_of_its_oxygens_on_Si": 0.08, "share_of_its_oxygens_on_Hf": 0.62}}, "Si_O_Si_bridges": 45, "oxygens_on_one_Si": 6, "O_O_bonds": 0}, "structure_from_the_learned_potentials": {"cell_angstrom": [10.5, 10.5, 29.0], "elements": "O O Si O Si O Si O O O O Si O Si O O Si O O O O O O Si O O O O Si O O O Si Si Si O O Si O O Si O Si O O Si Si O O Si O Si Si O Si Si O O O O O O O O O O O Si O O Si Si Hf O O Hf O Hf Hf O O O O O O Hf O Hf O O O O O Hf Hf O Hf Hf O O Hf Hf O O Hf Hf Hf O O Hf O Hf O O O O O O Hf Hf O O O Hf O Hf O O O O O O O O O O O O Hf O O O Hf Hf Dy O Dy O Po O Dy Po O O O Dy O O O O O O O Po Po O", "tags": "1110001100010010101011111100111101111010010011000101000010111001101101012222221122122222112122221221112112112121112222121212112111211111211211211111111111111111111111", "positions_angstrom": [[7.428, 2.8, 10.198], [3.022, 5.605, 9.882], [8.764, 6.564, 10.566], [10.055, 2.446, 8.894], [4.059, 4.326, 5.944], [10.076, 6.903, 7.736], [2.142, 6.669, 10.745], [8.772, 9.797, 12.476], [9.13, 8.247, 5.857], [6.52, 6.773, 7.699], [8.006, 0.011, 5.789], [4.817, 7.797, 11.252], [5.602, 4.932, 5.878], [1.937, 6.441, 5.636], [1.174, 7.433, 9.688], [5.473, 0.71, 6.526], [6.132, 5.169, 11.507], [7.048, 4.171, 7.931], [5.149, 6.374, 12.039], [9.766, 10.467, 7.642], [9.168, 0.484, 10.19], [5.54, 7.889, 9.8], [3.0, 3.026, 9.736], [3.865, 1.753, 9.185], [1.105, 4.379, 8.631], [9.515, 7.426, 11.715], [3.003, 5.303, 5.098], [2.064, 6.485, 7.261], [9.448, 0.604, 11.815], [6.558, 3.838, 12.398], [9.477, 5.238, 9.858], [5.203, 9.221, 11.94], [3.913, 1.186, 6.371], [9.164, 8.327, 13.055], [6.355, 3.474, 9.191], [3.951, 0.6, 10.311], [4.428, 6.554, 16.266], [9.46, 9.825, 6.152], [5.556, 4.569, 10.101], [7.665, 1.368, 7.984], [1.809, 9.397, 5.894], [8.199, 7.676, 9.496], [6.841, 5.403, 6.876], [6.835, 9.361, 7.903], [10.47, 8.516, 14.035], [10.41, 3.896, 9.627], [6.793, 7.977, 8.758], [0.389, 10.054, 5.368], [3.007, 0.001, 5.661], [4.668, 0.249, 11.772], [3.948, 2.685, 5.652], [2.705, 4.42, 8.833], [1.074, 7.456, 8.097], [0.328, 6.162, 5.331], [9.141, 1.09, 8.658], [9.542, 6.713, 6.209], [3.522, 0.537, 12.859], [3.537, 4.511, 7.425], [5.298, 2.341, 8.76], [5.932, 1.268, 11.842], [0.457, 3.639, 11.172], [3.166, 1.264, 7.816], [1.465, 8.93, 7.456], [1.28, 6.409, 16.126], [3.19, 7.798, 11.243], [2.218, 7.992, 5.132], [0.486, 0.772, 12.342], [7.069, 2.406, 11.738], [8.254, 5.712, 6.096], [1.298, 3.937, 13.59], [6.946, 0.243, 7.032], [0.365, 4.73, 12.556], [9.874, 8.78, 23.465], [2.87, 2.283, 21.896], [8.119, 4.687, 23.891], [8.123, 0.872, 22.376], [9.868, 2.285, 21.893], [4.621, 0.872, 22.379], [4.391, 5.044, 17.825], [8.192, 1.182, 20.199], [2.871, 7.53, 21.879], [1.122, 9.924, 23.896], [2.404, 1.693, 14.785], [8.125, 9.929, 23.897], [9.872, 5.003, 22.077], [6.373, 8.781, 23.469], [6.371, 10.257, 22.087], [1.124, 6.118, 22.359], [4.61, 6.41, 20.275], [10.112, 1.254, 18.14], [4.619, 9.928, 23.902], [8.107, 6.792, 16.564], [9.877, 7.531, 21.877], [2.873, 3.536, 23.477], [6.372, 3.539, 23.472], [8.12, 2.243, 23.848], [2.878, 2.544, 19.684], [9.87, 3.537, 23.475], [9.874, 10.257, 22.081], [3.994, 3.394, 13.154], [4.415, 2.561, 14.782], [8.253, 5.211, 18.16], [4.624, 2.241, 23.853], [4.778, 3.561, 19.334], [6.327, 7.512, 19.683], [1.122, 0.872, 22.375], [9.844, 2.557, 19.706], [1.094, 6.375, 20.26], [1.122, 7.482, 23.835], [9.84, 7.798, 19.785], [1.122, 4.681, 23.893], [1.128, 5.132, 18.646], [2.908, 8.366, 14.551], [9.98, 6.472, 18.207], [6.372, 5.004, 22.071], [8.125, 7.488, 23.83], [6.367, 2.283, 21.892], [2.874, 5.001, 22.079], [2.942, 7.71, 19.803], [8.123, 6.121, 22.357], [9.571, 1.98, 15.201], [4.624, 4.685, 23.893], [8.162, 6.316, 20.127], [2.872, 8.779, 23.467], [1.146, 1.121, 20.202], [4.604, 10.264, 18.651], [1.118, 2.238, 23.85], [6.22, 1.053, 18.25], [2.857, 6.287, 18.382], [8.2, 9.432, 16.149], [6.374, 7.534, 21.878], [6.395, 2.171, 14.744], [1.105, 3.657, 20.094], [8.044, 8.795, 19.763], [2.911, 1.113, 18.243], [0.991, 0.004, 16.238], [4.626, 7.488, 23.83], [2.919, 9.11, 18.245], [6.371, 2.36, 19.777], [2.872, 10.256, 22.083], [4.393, 3.899, 16.155], [4.57, 1.122, 20.263], [4.623, 6.12, 22.358], [1.234, 10.274, 18.61], [8.123, 10.323, 18.214], [7.733, 4.045, 16.573], [2.206, 2.45, 12.377], [7.463, 5.963, 11.241], [2.916, 6.4, 14.926], [2.576, 3.821, 18.066], [10.081, 7.876, 16.232], [6.782, 8.069, 15.74], [1.318, 5.983, 11.946], [6.078, 8.826, 17.905], [4.716, 8.899, 20.076], [1.704, 10.026, 14.056], [10.021, 3.954, 18.122], [10.107, 9.069, 18.111], [6.258, 5.889, 18.313], [1.148, 8.876, 20.08], [7.928, 3.615, 19.47], [8.478, 1.88, 12.347], [9.42, 4.981, 13.109], [8.089, 3.39, 14.724], [0.826, 2.057, 16.262], [7.933, 7.728, 13.934]]}, "structure_after_r2SCAN": {"cell_angstrom": [10.5, 10.5, 29.0], "elements": "O O Si O Si O Si O O O O Si O Si O O Si O O O O O O Si O O O O Si O O O Si Si Si O O Si O O Si O Si O O Si Si O O Si O Si Si O Si Si O O O O O O O O O O O Si O O Si Si Hf O O Hf O Hf Hf O O O O O O Hf O Hf O O O O O Hf Hf O Hf Hf O O Hf Hf O O Hf Hf Hf O O Hf O Hf O O O O O O Hf Hf O O O Hf O Hf O O O O O O O O O O O O Hf O O O Hf Hf Dy O Dy O Po O Dy Po O O O Dy O O O O O O O Po Po O", "tags": "1110001100010010101011111100111101111010010011000101000010111001101101012222221122122222112122221221112112112121112222121212112111211111211211211111111111111111111111", "positions_angstrom": [[7.486, 2.834, 10.156], [3.04, 5.592, 9.863], [8.788, 6.548, 10.468], [10.055, 2.446, 8.894], [4.059, 4.326, 5.944], [10.076, 6.903, 7.736], [2.178, 6.66, 10.732], [8.834, 9.772, 12.397], [9.13, 8.247, 5.857], [6.52, 6.773, 7.699], [8.006, 0.011, 5.789], [4.86, 7.783, 11.248], [5.602, 4.932, 5.878], [1.937, 6.441, 5.636], [1.215, 7.431, 9.681], [5.473, 0.71, 6.526], [6.17, 5.163, 11.482], [7.048, 4.171, 7.931], [5.208, 6.373, 12.049], [9.766, 10.467, 7.642], [9.181, 0.451, 10.151], [5.537, 7.864, 9.78], [3.007, 3.007, 9.732], [3.884, 1.744, 9.174], [1.124, 4.358, 8.587], [9.633, 7.409, 11.53], [3.003, 5.303, 5.098], [2.064, 6.485, 7.261], [9.506, 0.584, 11.759], [6.646, 3.841, 12.353], [9.471, 5.222, 9.752], [5.288, 9.206, 11.901], [3.913, 1.186, 6.371], [9.281, 8.282, 12.877], [6.365, 3.474, 9.188], [3.995, 0.559, 10.259], [4.619, 6.438, 15.881], [9.46, 9.825, 6.152], [5.556, 4.557, 10.098], [7.665, 1.368, 7.984], [1.809, 9.397, 5.894], [8.214, 7.692, 9.443], [6.841, 5.403, 6.876], [6.835, 9.361, 7.903], [10.628, 8.453, 13.79], [10.419, 3.897, 9.579], [6.793, 7.977, 8.758], [0.389, 10.054, 5.368], [3.007, 0.001, 5.661], [4.782, 0.237, 11.688], [3.948, 2.685, 5.652], [2.714, 4.404, 8.828], [1.074, 7.456, 8.097], [0.328, 6.162, 5.331], [9.141, 1.09, 8.658], [9.542, 6.713, 6.209], [3.694, 0.569, 12.81], [3.537, 4.511, 7.425], [5.31, 2.342, 8.753], [6.05, 1.237, 11.68], [0.485, 3.665, 11.11], [3.166, 1.264, 7.816], [1.465, 8.93, 7.456], [1.422, 6.286, 15.819], [3.234, 7.781, 11.238], [2.218, 7.992, 5.132], [0.562, 0.737, 12.215], [7.156, 2.405, 11.693], [8.254, 5.712, 6.096], [1.292, 3.879, 13.525], [6.946, 0.243, 7.032], [0.384, 4.719, 12.506], [10.047, 8.686, 23.05], [3.043, 2.189, 21.481], [8.292, 4.593, 23.477], [8.296, 0.779, 21.962], [10.041, 2.191, 21.478], [4.794, 0.779, 21.965], [4.574, 4.952, 17.474], [8.358, 1.08, 19.78], [3.044, 7.436, 21.465], [1.295, 9.831, 23.482], [2.461, 1.709, 14.524], [8.298, 9.835, 23.483], [10.045, 4.909, 21.662], [6.546, 8.688, 23.054], [6.544, 10.163, 21.673], [1.297, 6.024, 21.945], [4.765, 6.315, 19.857], [10.265, 1.18, 17.774], [4.792, 9.834, 23.488], [8.205, 6.554, 16.18], [10.05, 7.437, 21.462], [3.046, 3.442, 23.063], [6.544, 3.445, 23.058], [8.293, 2.149, 23.434], [3.042, 2.449, 19.284], [10.043, 3.443, 23.06], [10.046, 10.163, 21.666], [4.041, 3.39, 12.886], [4.48, 2.456, 14.464], [8.382, 5.118, 17.874], [4.796, 2.147, 23.438], [4.95, 3.464, 18.939], [6.477, 7.443, 19.309], [1.295, 0.778, 21.96], [10.0, 2.484, 19.344], [1.265, 6.292, 19.834], [1.295, 7.388, 23.421], [10.02, 7.712, 19.391], [1.295, 4.587, 23.478], [1.29, 5.055, 18.216], [3.078, 8.32, 14.335], [10.114, 6.37, 17.83], [6.545, 4.91, 21.657], [8.298, 7.394, 23.416], [6.54, 2.19, 21.478], [3.047, 4.907, 21.664], [3.105, 7.618, 19.398], [8.296, 6.028, 21.943], [9.58, 1.906, 15.006], [4.796, 4.591, 23.479], [8.325, 6.23, 19.737], [3.045, 8.685, 23.053], [1.338, 1.037, 19.781], [4.768, 10.18, 18.257], [1.291, 2.144, 23.435], [6.392, 0.947, 17.842], [3.034, 6.187, 17.981], [8.336, 9.25, 15.83], [6.547, 7.44, 21.464], [6.494, 2.039, 14.41], [1.261, 3.58, 19.668], [8.216, 8.698, 19.342], [3.102, 1.024, 17.835], [1.136, -0.003, 15.935], [4.799, 7.394, 23.416], [3.093, 9.01, 17.83], [6.548, 2.263, 19.373], [3.045, 10.162, 21.669], [4.578, 3.793, 15.81], [4.754, 1.038, 19.849], [4.796, 6.026, 21.944], [1.414, 10.18, 18.197], [8.308, 10.238, 17.831], [7.633, 3.755, 16.508], [2.21, 2.434, 12.251], [7.48, 5.971, 11.153], [3.049, 6.357, 14.629], [2.723, 3.711, 17.648], [10.142, 7.696, 15.9], [6.892, 7.916, 15.472], [1.382, 5.968, 11.944], [6.229, 8.717, 17.508], [4.872, 8.82, 19.682], [1.837, 9.985, 13.883], [10.167, 3.851, 17.679], [10.283, 8.969, 17.707], [6.412, 5.83, 17.963], [1.321, 8.797, 19.673], [8.133, 3.54, 19.21], [8.573, 1.881, 12.274], [9.439, 4.996, 13.015], [8.086, 3.31, 14.642], [0.86, 2.05, 15.992], [8.07, 7.608, 13.694]]}, "notes_on_the_results": {"known_limit": "Where our DFT code holds a lanthanide's 4f shell in the core, it uses pslibrary's PAW files with an added f projector. That projector was set by agreement with VASP, so a repeat in VASP isn't wholly independent. "}, "run_times": ["melt and quench of 2 cells with the learned potential PET-MAD, 64 runs (166 atoms): 2,064 to 7,037 s each on 4 vCPUs (AMD EPYC, Intel Xeon).", "r²SCAN relaxation in our DFT code, 128 runs (166 atoms): 518 to 2,985 s each on 16 vCPUs (AMD EPYC, Intel Xeon).", "HSE06 single point in our DFT code, 4 runs (166 atoms): 875 to 1,582 s each on 16 vCPUs (AMD EPYC, Intel Xeon)."]}